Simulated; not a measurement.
{"formula": "Ta13W3", "space_group": "Amm2", "property": "relaxed structure and formation energy", "method": {"name": "r²SCAN", "program": "dft", "known_error": "On alloys and other crystals with few anions or none in our tests, it missed measured formation enthalpies by 0.05 eV per atom and volumes by 1.5% on average. Its competing phases and elements may have used any of our builds. Put on one zero, their energies agreed within 0.13 meV per atom in nine of ten, but about one magnetic run in fifty ended in another state."}, "notes": ["A learned potential took the relaxation's first steps, and DFT finished it. No distortion of lower symmetry was looked for, except any that an order of spins or orbitals brings, so the crystal may be unstable against one.", "The values with spin–orbit coupling rest on a further run, with no atom moved. All the others leave it out.", "The hull is built from a list of measured and predicted phases of these elements, in the same method. Most of those were relaxed by a learned potential and then loosely by DFT, which in a few left the potential's cell as it was.", "In our tests the cohesive energies of 22 transition metals missed by 0.4 eV per atom on average, and a compound carries its elements' errors in proportion.", "The states at the Fermi level are averaged over about 0.1 eV.", "A label such as Ta1 counts that element's sites, in the structure's order.", "The formation energy is relative to bcc Ta and bcc W.", "Our list of phases has no other structure of this formula, so none was compared."], "structure": {"cell": {"a": 6.529, "b": 9.27, "c": 9.301}, "sites": [["Ta", "2a", 0, 0, 0], ["Ta", "2a", 0, 0, 0.4907], ["Ta", "2b", 0.5, 0, 0.0009], ["Ta", "4c", 0.2528, 0, 0.7435], ["Ta", "4d", 0, 0.244, 0.2454], ["Ta", "4e", 0.5, 0.2445, 0.2459], ["Ta", "8f", 0.2528, 0.2467, 0.4962], ["W", "2b", 0.5, 0, 0.4926], ["W", "4c", 0.2519, 0, 0.2475]], "relaxed_in": "r²SCAN", "before_relaxation": {"source": "a calculated one from the Alexandria database", "space_group": "Amm2", "cell": {"a": 6.553, "b": 9.299, "c": 9.336}, "sites": [["Ta", "2a", 0, 0, 0], ["Ta", "2a", 0, 0, 0.492], ["Ta", "2b", 0.5, 0, 0.0011], ["Ta", "4c", 0.2522, 0, 0.7447], ["Ta", "4d", 0, 0.2449, 0.2463], ["Ta", "4e", 0.5, 0.245, 0.2467], ["Ta", "8f", 0.2525, 0.2472, 0.4969], ["W", "2b", 0.5, 0, 0.4937], ["W", "4c", 0.2517, 0, 0.2482]]}}, "values": {"formation_energy_eV_per_atom": -0.028, "energy_above_hull_meV_per_atom": 23, "cohesive_energy_eV_per_atom": 7.99, "band_gap_eV": 0.0, "states_at_fermi_level_per_eV_per_atom": 1.05, "unenhanced_sommerfeld_coefficient_mJ_per_K2_per_mol_of_atoms": 2.48, "density_g_per_cm3": 17.13, "volume_Å3_per_atom": 17.59, "magnetic_order": "none", "formation_energy_with_spin_orbit_eV_per_atom": -0.026, "band_gap_with_spin_orbit_eV": 0.0, "states_at_fermi_level_with_spin_orbit_per_eV_per_atom": 1.09, "dimensions_of_bonding": 3, "is_polar": true, "nearest_neighbours_Å": {"Ta–W": 2.79, "W–W": 2.8}, "neighbours": {"Ta1, Ta3 and Ta5": "2 W at 2.80 to 2.83 Å and 12 Ta at 2.85 to 3.35 Å", "Ta2": "4 W (2 at 2.80 and 2 at 3.26 Å) and 10 Ta at 2.82 to 3.35 Å", "Ta4": "1 W at 2.84 Å and 13 Ta at 2.87 to 3.32 Å", "Ta6": "4 W (2 at 2.79, 1 at 3.22 and 1 at 3.34 Å) and 10 Ta (6 at 2.83 to 2.87 and 4 at 3.21 to 3.35 Å)", "Ta7": "3 W (1 at 2.80, 1 at 3.25 and 1 at 3.31 Å) and 11 Ta (7 at 2.82 to 2.87 and 4 at 3.23 to 3.32 Å)", "W1": "2 W at 2.80 Å and 12 Ta (6 at 2.80 to 2.84 and 6 at 3.22 to 3.34 Å)", "W2": "11 Ta (7 at 2.79 to 2.83 and 4 at 3.25 to 3.31 Å) and 3 W (1 at 2.80, 1 at 3.24 and 1 at 3.29 Å)"}, "lowest_mixture_of_other_formulas": [{"formula": "Ta3W", "space_group": "Immm", "share_of_atoms": 0.75, "formation_energy_eV_per_atom": -0.064, "structure_is_from": "Alexandria"}, {"formula": "Ta", "space_group": "P-42_1m", "share_of_atoms": 0.25, "formation_energy_eV_per_atom": -0.01, "lies_below_the_elements_reference": true, "structure_is_from": "the Materials Project"}], "energy_above_that_mixture_meV_per_atom": 23}, "notes_on_the_results": {"notes": ["The relaxed crystal is itself among the listed phases, one from Alexandria.", "No lower state came from starting with parallel or opposed spins."]}, "run_times": {"relaxation_and_ground_state": ["The learned potential PET-MAD, first guess at the structure, which DFT may not use (16 atoms): 15 s on 4 vCPUs (AMD EPYC).", "r²SCAN single point, 24 runs (16 atoms): from 25 s to 1.9 min (both of those: 128 k-points, spin-polarised, light settings) on 4 vCPUs, summing to 23 min.", "r²SCAN relaxation (16 atoms, 128 k-points, 5 steps): 2.1 min on 4 vCPUs (Intel Xeon Platinum 8375C).", "r²SCAN relaxation (16 atoms, 320 k-points, 4 steps): 29 s on 16 vCPUs (AMD EPYC).", "r²SCAN single point with band energies (16 atoms, 144 k-points, bands at 140 k-points): 2.0 min on 4 vCPUs (Intel Xeon 6975P-C).", "r²SCAN single point with density of states (16 atoms, 108 k-points, 864-point k-mesh for the density of states): 25 s on 16 vCPUs (AMD EPYC).", "r²SCAN+SOC single point with density of states (16 atoms, 108 k-points, 864-point k-mesh for the density of states): 2.0 min on 16 vCPUs (AMD EPYC).", "Together these used 2.6 vCPU-hours."]}}